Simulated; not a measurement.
{"formula": "Pd2GeO6", "space_group": "C2/m", "property": "effective masses", "method": {"name": "r²SCAN+rVV10 without spin–orbit coupling or phonons, as the bare bands' conductivity masses, averaged over each edge's carriers at 300 K", "program": "The DFT code and BoltzTraP2 26.3.1", "known_error": "We have no test on the edges of a gap that may lie between d levels, whose masses depend strongly on the functional."}, "notes": ["A carrier's mass is the harmonic mean over directions.", "The distance to the next band is the least at one k-point, among the states within 0.1 eV of the edge.", "Coordinates of k are in the reciprocal axes of the conventional cell.", "The remaining notes are on the crystal's structure and ground state.", "In our tests on compounds of Rh, Ir, Pd, Pt or Au with oxygen or a halogen, the gap in r²SCAN+rVV10 was typically 30 to 50% narrower than HSE06's, which may itself be too wide."], "caution": "Some of these results are doubtful; see the notes after them.", "structure": {"cell": {"a": 12.231, "b": 2.971, "c": 5.565, "beta": 96.67}, "sites": [["Pd", "4i", 0.3362, 0, 0.6696], ["Ge", "2a", 0, 0, 0], ["O", "4i", 0.1545, 0, 0.0885], ["O", "4i", 0.1725, 0, 0.5713], ["O", "4i", 0.4984, 0, 0.7743]], "relaxed_in": "r²SCAN+rVV10", "starting_structure": "a calculated one from the Alexandria database"}, "values": {"electron_mass_mₑ": 1.1, "electron_masses_by_direction_mₑ": {"at 30° from [101]": 0.69, "along b": 1.3, "at 11° from [10−1]": 1.6}, "electron_mass_within_layers_mₑ": 0.92, "electron_density_of_states_mass_mₑ": 1.1, "effective_density_of_conduction_states_at_300_K_per_cm3": 2.9e+19, "conduction_bottom_at": "Γ", "distance_to_the_next_conduction_band_eV": 1.15, "hole_mass_mₑ": 2.9, "hole_masses_by_direction_mₑ": {"at 23° from [101]": 1.5, "at 19° from [10−1]": 5.4, "along b": 6.5}, "hole_mass_within_layers_mₑ": 2.4, "hole_density_of_states_mass_mₑ": 5.0, "effective_density_of_valence_states_at_300_K_per_cm3": 2.8e+20, "valence_top_at": "near k = (1, 0.1, 0)", "distance_to_the_next_valence_band_eV": 0.39}, "ground_state": {"method": "r²SCAN+rVV10", "program": "dft", "energy_above_hull_meV_per_atom": 76, "magnetic_order": "none"}, "notes_on_the_results": {"notes": ["The gap of these bands, 1.52 eV, is well under HSE06's with spin–orbit coupling, 2.85, so their edges may be other states than the real ones, or have other shapes."]}, "run_times": {"this_property": ["r²SCAN+rVV10 single point with band energies, 5 runs (9 atoms, 96 k-points): from 6 s (bands at 162 k-points) to 11 s (bands at 320 k-points) on 16 vCPUs (AMD EPYC), summing to 41 s.", "r²SCAN+rVV10 single point with band energies (9 atoms, 96 k-points, bands at 1 k-point): 7 s on 4 vCPUs (AMD EPYC).", "BoltzTraP2, band interpolation and Boltzmann transport (9 atoms, 4 bands, 607 irreducible k-points): 11 s on 4 vCPUs (AMD EPYC).", "Together these used 12 vCPU-minutes."]}}